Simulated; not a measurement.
{"fragment": "HN(CH3)2", "formula": "C2H7N", "face": "Al₃Sc(111)", "about": "Part of a network of reactions for the thermal atomic layer deposition of Al3Sc on itself. The slab was cut from the crystal at rev-vdW-DF2's lattice (a = 4.094 Å), and is 7.3 Å thick, with its lowest 50% of atoms held and Al and Sc outermost. In rev-vdW-DF2 it had the lowest surface energy of 9 endings of 5 low-index faces that aren't polar, each in its smallest cell, at chemical potentials midway between those of the film's equilibria with its two neighbouring solids. In rev-vdW-DF2's tests of this slab with Cl, CO and an adatom, a finer k-mesh than the energies' moved an energy of adsorption by up to 0.03 eV (2.3%), a wider cell (where the site was the same) by 0.04 eV (2.8%), and more held layers by 0.11 eV (7.6%), where the percentages are of those energies' mean size.", "method": "Plane-wave PAW DFT. rev-vdW-DF2 made the structures and vibrations, from starts that learned potentials proposed, and r²SCAN+rVV10, optB88-vdW and RPBE are single points on those structures. optB88-vdW is close kin to rev-vdW-DF2, so their agreement shows little, and RPBE has no dispersion, so it binds large fragments too weakly. A star marks what is adsorbed. Each fragment is alone in its cell on a clean face, where a film that grows is crowded and rough. Energies are electronic, with no zero-point energy unless they say so. The slab is Al48Sc16, with its lowest 32 atoms held, in a cell of 1.16 nm² by 25 Å, with a dipole correction. Its k-mesh is 2×2 shifted for structures and 3×3 shifted for energies, which are extrapolated from a Gaussian smearing of 0.2 eV. Each energy had a search for lower electronic states. rev-vdW-DF2's also tested for a magnet, and the other methods have spin only where it found one. Free molecules and solids were relaxed in rev-vdW-DF2 too, in cells and meshes of their own, and each method has one cutoff for them and the slab. Atoms count as bonded within 1.22 times the sum of their covalent radii plus 0.1 Å, and hollows of different stacking aren't told apart. Wavenumbers are with the slab held still, so by the reduced mass the stretch of a bond to one of its atoms is too low, by up to about half where that atom is much the lighter.", "search": "The learned potential PET-MAD relaxed 48 starts, which were made by docking it at random sites. It then tried 32 changes to the lowest. Another learned potential relaxed 96 more starts. DFT relaxed 4 of the proposed structures.", "known_errors": ["Against 9 binding energies of H, O and small molecules on Ru, Rh and Ir, derived from measurements, the mean absolute error was 0.33 eV (29% of the mean size) in rev-vdW-DF2, 0.49 (43%) in r²SCAN+rVV10, 0.33 (29%) in optB88-vdW and 0.29 (25%) in RPBE. In rev-vdW-DF2, all of them were too strong. RPBE's error is mostly that of NH₃ and two alkanes, which it binds too weakly or not at all. In rev-vdW-DF2, 7 differences between them of over 0.2 eV (0.61 on average) were 25% off, and 100% had the right sign. So rev-vdW-DF2 missed our pass mark (0.2 eV and 25%, with differences under 50% off and 85% right in sign). Trends between faces are barely tested. No measured case had a halogen, a precursor or a large ligand, or was on Mo or a compound.", "A random 75 early fragments were searched again, about three times as hard and from another seed. In rev-vdW-DF2 that found a state over 0.1 eV lower (3% of a mean formation energy) in 6 of them, by at most 0.8 eV. The larger ones among them had had about 50 to 65 starts on PET-MAD, where later ones have 112."], "adsorption_energy_eV": {"reaction": "HN(CH3)2(g) → HN(CH3)2*", "rev-vdW-DF2": -1.15, "r²SCAN+rVV10": -1.22, "optB88-vdW": -1.2, "RPBE": -0.49, "range": "0.73 eV, 72% of their mean size (0.07 eV without RPBE)", "signs": "agree"}, "formation_energy_eV": {"reaction": "2 CH4(g) + NH3(g) → HN(CH3)2* + 2 H2(g)", "rev-vdW-DF2": 0.74, "r²SCAN+rVV10": 0.89, "optB88-vdW": 0.68, "RPBE": 1.7, "range": "1.02 eV, 102% of their mean size (0.21 eV without RPBE)", "signs": "agree"}, "desorption": {"about": "Whole, by detailed balance with an ideal gas, assuming that every collision sticks with no barrier, on 15 sites a nm². It may react sooner. The adsorbate's atoms vibrate harmonically on a rigid slab, with imaginary modes and those under 50 cm⁻¹ raised to that, which understates the entropy of what is loosely bound.", "°C": [200, 300, 400], "rev-vdW-DF2_zero_point_change_on_adsorbing_eV": 0.06, "free_energy_of_adsorption_at_10_Pa_eV": {"rev-vdW-DF2": [0.11, 0.36, 0.6], "r²SCAN+rVV10": [0.04, 0.29, 0.53], "optB88-vdW": [0.07, 0.31, 0.55], "RPBE": [0.78, 1.02, 1.26]}, "log10_rate_constant_per_s": {"rev-vdW-DF2": [5.3, 7.2, 8.5], "r²SCAN+rVV10": [4.5, 6.6, 8.0], "optB88-vdW": [4.8, 6.8, 8.2], "RPBE": [12.3, 13.0, 13.5], "range": [7.8, 6.4, 5.5], "range_without_RPBE": [0.8, 0.6, 0.5]}}, "in_rev-vdW-DF2": {"bonded": "N to 1 Sc", "bonds_to_the_slab_Å": {"N5–Sc(s)": [2.41]}, "own_bonds_Å": {"C1–N5": 1.48, "N5–C7": 1.48}, "bader_charge_e": -0.05, "bader_charges_e": {"C1": 0.3, "N5": -1.04, "C7": 0.3}, "work_function_eV": {"clean": 4.43, "with_it": 3.73}, "d_band_centre_of_the_bonded_atoms_when_clean_eV": 1.95, "largest_move_of_a_slab_atom_Å": 0.23, "wavenumbers_cm-1": "41 63 71 162 180 229 247 318 428 863 942 992 1045 1095 1176 1223 1383 1396 1412 1426 1443 1444 1450 2900 2905 2984 2986 3018 3022 3299", "poses_and_their_eV_above_it_on_the_structures_mesh": [["N to 1 Sc", 0.0], ["N to 1 Al", 0.29]], "structure_Å": "C1 0.00 0.00 3.14; H2 0.23 -0.04 4.22; H3 -1.09 0.03 3.01; H4 0.42 0.92 2.71; N5 0.54 -1.18 2.44; H6 1.57 -1.13 2.50; C7 0.12 -2.42 3.13; H8 0.63 -3.29 2.69; H9 0.35 -2.37 4.21; H10 -0.96 -2.55 3.00; Sc(s) 0.43 -1.16 0.04"}, "run_times": ["a search for a fragment's poses with the learned potential PET-MAD (74 atoms): 247 s on 16 vCPUs (AMD EPYC).", "relaxations with a learned potential, and not DFT (74 atoms): 9 s on one shared H100.", "rev-vdW-DF2 relaxation of a slab, 5 runs (64 to 74 atoms): 17 to 63 s each on 16 vCPUs (AMD EPYC).", "rev-vdW-DF2 single point on a slab, with a search for lower electronic states, 3 runs (64 to 74 atoms): 14 to 118 s each on 16 vCPUs (AMD EPYC).", "r²SCAN+rVV10 single point on a slab, with a search for lower electronic states, 2 runs (64 to 74 atoms): 59 to 85 s each on 16 vCPUs (AMD EPYC).", "optB88-vdW single point on a slab, with a search for lower electronic states, 2 runs (64 to 74 atoms): 23 to 27 s each on 16 vCPUs (AMD EPYC).", "RPBE single point on a slab, with a search for lower electronic states, 2 runs (64 to 74 atoms): 12 to 18 s each on 16 vCPUs (AMD EPYC).", "rev-vdW-DF2 force constants of an adsorbate by finite differences in the DFT code, 2 runs (74 atoms): 237 to 283 s each on 16 vCPUs (AMD EPYC)."]}